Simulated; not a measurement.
{"formula": "ScRh", "space_group": "Pm-3m", "property": "relaxed structure and ground state", "method": {"name": "vdW-DF2", "program": "VASP 6.6.1", "in_general": "The crystal is relaxed with density functional theory in VASP, a plane-wave PAW code, using vdW-DF2, a nonlocal van der Waals functional, with spin. DFT starts from a learned potential's guess (PET-MAD or PET-OMat) where that lies near the starting structure, and from the starting structure too where the guess goes far. A few collinear magnetic orders are tried wherever a moment survives, and the relaxation keeps the starting symmetry unless such an order lowers it. All this is at 0 K, for perfectly ordered crystals, without zero-point energy, spin–orbit coupling or a Hubbard U. VASP gives the energies, forces and stresses, and our own optimiser moves the atoms and the cell, with the stress corrected for the finite cutoff."}, "structure": {"cell": {"a": 3.294}, "sites": [["Sc", "1a", 0, 0, 0], ["Rh", "1b", 0.5, 0.5, 0.5]], "relaxed_in": "vdW-DF2", "starting_structure": "a measured one from the Crystallography Open Database", "before_relaxation": {"space_group": "Pm-3m", "cell": {"a": 3.204}, "sites": [["Sc", "1a", 0, 0, 0], ["Rh", "1b", 0.5, 0.5, 0.5]]}}, "values": {"volume_Å3_per_atom": 17.87, "density_g_per_cm3": 6.87, "formation_energy_eV_per_atom": -1.099, "band_gap_eV": 0.0, "magnetic_order": "none"}, "measured": ["Measured at an unlisted temperature: a = 3.204 Å (Dwight et al., Acta Crystallographica 18, 835, 1965; COD 2310892). The relaxed volume is 8.7% larger."], "notes_on_the_results": {"notes": ["Relaxed ScRh: space group Pm-3m, 2 atoms in the primitive cell, 17.87 Å³ per atom, 6.87 g/cm³", "Neighbours: Sc has 8 Rh at 2.85 Å and 6 Sc at 3.29 Å. Rh has 8 Sc at 2.85 Å and 6 Rh at 3.29 Å.", "Formation energy: −1.099 eV per atom, from hcp Sc (space group P6_3/mmc) and fcc Rh (space group Fm-3m).", "Magnetism: no moments. No lower state came from starting with parallel spins.", "Band gap (vdW-DF2): none, so it is a metal. The density of states at the Fermi level, averaged over about 0.1 eV, is 0.39 per eV per atom."]}, "run_times": {"this_calculation": ["VASP, vdW-DF2 single point, 3 runs (2 atoms, light settings): from 11 s (1,024 k-points) to 29 s (1,024 k-points, spin-polarised) on 16 vCPUs, summing to 58 s.", "The learned potential PET-OMat, finite-difference Hessian to precondition DFT's relaxation, 2 runs (2 atoms): 9 s each on 4 vCPUs (AMD EPYC).", "VASP, vdW-DF2 relaxation, 2 runs (2 atoms, 3 steps): 36 s (1,372 k-points) and 43 s (3,456 k-points) on 16 vCPUs.", "VASP, vdW-DF2 single point with band energies (2 atoms, 1,372 k-points, bands at 118 k-points): 20 s on 16 vCPUs (AMD EPYC).", "Together these used 43 vCPU-minutes."]}}